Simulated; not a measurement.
{"formula": "C10H8N2O4Zn", "space_group": "P-1", "property": "Bader charges", "method": {"name": "r²SCAN+rVV10, with Bader's analysis of the density", "program": "our DFT code", "known_error": "In our tests on over 100 crystals, our DFT code's and VASP's mean charges of an element differed by 0.01 e in the median, and by about 0.3 e at most, in perchlorates, where our DFT code's match a calculation with all the electrons."}, "notes": ["Sites are numbered by element in the order of the structure's list, and are given only where an element's atoms differ by 0.05 e or more.", "A Bader charge is not an oxidation state: in a salt it's usually smaller, and in an alloy it also counts how the atoms share the space.", "Our own script averages the atoms' charges, and gives any maximum of the density on a bond between two like atoms of a non-metal or metalloid to those atoms.", "The remaining notes are on the crystal's structure and ground state.", "The gap in r²SCAN+rVV10 is typically 20 to 30% too narrow, by our tests."], "values": {"mean_charges_e": {"N": -0.74, "H": 0.1, "Zn": 1.42, "C": 0.33, "O": -1.0}, "charges_of_unlike_sites_e": {"H1": 0.07, "H2": 0.1, "H3": 0.15, "H4": 0.08, "H5": 0.07, "H6": 0.07, "H7": 0.15, "H8": 0.1, "C1": -0.02, "C2": 1.25, "C3": -0.02, "C4": 0.03, "C5": 0.42, "C6": -0.03, "C7": 1.25, "C8": 0.41, "C9": 0.02, "C10": -0.03, "O1": -0.74, "O2": -1.25, "O3": -1.25, "O4": -0.76}, "mean_basin_volumes_Å3": {"N": 10.0, "H": 6.0, "Zn": 9.2, "C": 10.1, "O": 14.3}}, "structure": {"cell": {"a": 6.223, "b": 8.763, "c": 9.093, "alpha": 84.22, "beta": 78.48, "gamma": 82.01}, "sites": [["N", "2i", 0.0161, 0.4024, 0.269], ["N", "2i", 0.4757, 0.7549, 0.1152], ["H", "2i", 0.0217, 0.1881, 0.6536], ["H", "2i", 0.1012, 0.0688, 0.1347], ["H", "2i", 0.2178, 0.2799, 0.8262], ["H", "2i", 0.2884, 0.8232, 0.4765], ["H", "2i", 0.2658, 0.0139, 0.7284], ["H", "2i", 0.3333, 0.3398, 0.5286], ["H", "2i", 0.3136, 0.476, 0.2744], ["H", "2i", 0.3913, 0.16, 0.2502], ["Zn", "2i", 0.2459, 0.5782, 0.9602], ["C", "2i", 0.0206, 0.2492, 0.5442], ["C", "2i", 0.1635, 0.6773, 0.6684], ["C", "2i", 0.1537, 0.7572, 0.5268], ["C", "2i", 0.1931, 0.334, 0.4766], ["C", "2i", 0.1863, 0.4102, 0.3378], ["C", "2i", 0.2503, 0.9948, 0.1521], ["C", "2i", 0.2781, 0.8457, 0.1001], ["C", "2i", 0.3657, 0.1982, 0.8244], ["C", "2i", 0.3951, 0.0534, 0.773], ["C", "2i", 0.4107, 0.0442, 0.2139], ["O", "2i", 0.0098, 0.4771, 0.1336], ["O", "2i", 0.1403, 0.7897, 0.0422], ["O", "2i", 0.3172, 0.6721, 0.7419], ["O", "2i", 0.4934, 0.3849, 0.9394]], "relaxed_in": "r²SCAN+rVV10", "starting_structure": "a measured one from the Crystallography Open Database"}, "ground_state": {"method": "r²SCAN+rVV10", "program": "our DFT code", "energy_above_hull_meV_per_atom": 327, "magnetic_order": "none"}, "notes_on_the_results": {"notes": ["The remaining notes are on the crystal's structure and ground state.", "Its volume ends 8% smaller than in the measured structure from which it began. The calculation leaves out thermal and zero-point expansion."]}, "run_times": {"this_property": ["Our DFT code, r²SCAN+rVV10 single point with Bader charges (50 atoms, 90 k-points): 25 s on 16 vCPUs (AMD EPYC)."]}}